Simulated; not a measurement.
{"formula": "GaC4N2H4Cl3", "space_group": "C2/c", "property": "band gap", "method": {"name": "HSE06, without phonons or spin–orbit coupling, but for the values that name the coupling", "program": "dft", "known_error": "In our tests on ten ionic halides to which it gave 4 to 6 eV, HSE06 was 1.1 to 2.6 eV narrower than the measured band gap."}, "notes": ["Coordinates of k are in the reciprocal axes of the conventional cell."], "structure": {"cell": {"a": 10.996, "b": 6.298, "c": 11.473, "beta": 101.4}, "sites": [["Ga", "4e", 0, 0.2205, 0.25], ["C", "8f", 0.1699, 0.0883, 0.4858], ["C", "8f", 0.2367, 0.3966, 0.4139], ["N", "8f", 0.1572, 0.2345, 0.4002], ["H", "8f", 0.1062, 0.0445, 0.9737], ["H", "8f", 0.2259, 0.4844, 0.8446], ["Cl", "4e", 0, 0.8728, 0.25], ["Cl", "8f", 0.1098, 0.3799, 0.135]], "relaxed_in": "r²SCAN+rVV10", "starting_structure": "a measured one from the Crystallography Open Database"}, "values": {"band_gap_eV": 4.51, "gap_type": "direct", "valence_top_at": "zone-boundary point k = (0.5, 0.5, −0.5)", "conduction_bottom_at": "zone-boundary point k = (0.5, 0.5, −0.5)", "least_direct_gap_eV": 4.51, "band_gap_with_spin_orbit_eV": 4.5}, "ground_state": {"method": "r²SCAN+rVV10", "program": "dft", "energy_above_hull_meV_per_atom": 205, "band_gap_eV": 3.47, "magnetic_order": "none"}, "notes_on_the_results": {"notes": ["The valence bands are as high at a point near k = (1, 0.2, 0), to within 0.01 eV.", "The gap with spin–orbit coupling is HSE06's, less the 0.01 eV that the coupling takes from the gap in r²SCAN on this structure."]}, "run_times": {"this_property": ["HSE06 single point with band energies (28 atoms, 18 k-points, bands at 6 k-points): 41 s on 16 vCPUs (Intel Xeon).", "r²SCAN single point (28 atoms, 24 k-points): 10 s on 4 vCPUs (AMD EPYC).", "r²SCAN single point (28 atoms, 108 k-points): 11 s on 16 vCPUs (AMD EPYC).", "r²SCAN single point with band energies, 3 runs (28 atoms, 24 k-points): from 7 s (bands at 32 k-points) to 16 s (bands at 79 k-points) on 16 vCPUs (AMD EPYC), summing to 30 s.", "r²SCAN+SOC single point with band energies (28 atoms, 24 k-points, with a search for the band edges over many further k-points): 16 s on 16 vCPUs (AMD EPYC).", "Together these used 27 vCPU-minutes.", "Of these, the runs added for a study of the band edges with spin–orbit coupling (methods run: r²SCAN, r²SCAN+SOC) used 16 vCPU-minutes.", "A calculation may also rest on runs that weren't added for it."]}}